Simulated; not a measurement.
{"property": "XPS core-level shifts at a defect", "host": "wurtzite GaN", "formula": "GaN", "space_group": "P6_3mc", "defect": "Li on a site of Ga next to Sc on a site of Ga", "symbol": "Li_Ga–Sc_Ga(-2)", "charge": -2, "series": ["Core-level shifts of Sc in wurtzite GaN", "Core-level shifts of Li in wurtzite GaN", "Core-level shifts of the host's atoms around a guest on a site of Ga next to Sc on a site of Ga in wurtzite GaN"], "method": "Every value is calculated by DFT, and not measured, in the plane-wave PAW program VASP 6.6.1. The cell has 156 sites, on a lattice from r²SCAN in our DFT code, with one mean-value k-point, a cutoff of 410 eV, a finer grid for the density than usual and the PAW files Ga_d_GW, Li_GW, N and Sc_sv. The start is the lowest state of this charge in an earlier search of many sites, shapes and spins, in r²SCAN and HSE06. Its relaxation is in the meta-GGA r²SCAN, as a closed shell. That state's bonds, charges and core levels are used to choose at most three atoms, within 5.5 Å of the defect. On that structure, r²SCAN, the screened hybrid HSE06 and the GGA PBEsol give each one's binding energy as the difference of two total energies (ΔSCF), without and with a whole core hole. Its electron leaves the cell, the valence electrons relax, and the atoms and the other core electrons are held. The hole has no spin, and there is no spin–orbit coupling. Such an energy holds a constant of the PAW file, so only its shift is given, from a reference in the same supercell. Our own code aligns each cell with the perfect one by its far atoms' core levels, and takes out the potential of a charged defect's images, as Kumagai and Oba's point charges (Phys. Rev. B 89, 195205) in the crystal's calculated static permittivity. Bader charges are from critic2, with the smooth valence density summed in the whole density's basins, so they can differ from all-electron ones. The warm-ups start from neutral atoms' density, which in a charged cell draws a harmless warning from VASP's mixer (BRMIX).", "definitions": "A positive shift is to a higher binding energy. It's that between two peaks of one sample, with one Fermi level, in the limit of few defects. A defect that moves the Fermi level also moves all the peaks together, which isn't counted. A charged defect's own potential is counted, with no screening by free carriers or by a nearby defect of the other sign. The initial-state part is from the Kohn–Sham core level in the ground state, and the screening part is the rest, which is negative where the electrons screen the hole better than at the reference. The final state is the one that an SCF with a closed shell reached, and there are no satellites, widths or intensities. Few atoms lie beside a dilute defect, so a shift doesn't show that its peak could be seen. A small v is a vacancy.", "lab_check": "This method missed its lab check, whose mark was a mean miss of 25%. On 36 shifts of a host's atom with one or two known bonds changed, r²SCAN's mean miss was 0.63 eV, or 56% of the measured shifts' mean size (59% in HSE06 and 52% in PBEsol). Of the 34 that were measured at 0.3 eV or more, it gave 33 the right sign and 1 almost no shift, but it gave the smaller shift of Si–H in silicon the wrong sign. All are lines of O, C, Si, Ge or As, so no metal's line was checked, and none was measured at a lone defect in a bulk crystal. They are of the same bond at a surface, at an interface or in a film, where its strain, screening and charge differ. Our shift was too large in 13 of the 14 where our defect was charged (mostly O–H), and too small in 15 of the 22 where it was neutral. On 6 shifts between two forms of a guest, mostly in heavily doped or implanted samples, r²SCAN's mean miss was 2.55 eV (89%), with every sign right. Most of that miss is from two shifts in SiO₂ between forms of opposite charge, which it made about 2.5 times too large.", "known_error": "In our tests in r²SCAN, a cell about twice as large moved 35 shifts at 16 charged defects by a mean 0.02 eV (1.5% of their mean size) and at most 0.08, and 12 shifts at 6 neutral ones by a mean 0.04 eV (6%) and at most 0.15, at a deep defect in silicon. A cutoff of 600 eV with harder PAW files for the light elements moved 20 shifts by a mean 0.01 eV (0.7%). Like atoms' core levels in the perfect cells differ by up to 0.04 eV, and mostly by under 0.01, so a shift of under 0.1 eV means little. Searching 61 defects again, with three times the random moves, found a lower state at 7 of their 183 stable charges (4%).", "lines": [{"line": "Sc 2p", "atom": "Sc1", "which": "the defect's own Sc", "neighbours_in_r²SCAN": "4 N at 1.98 to 2.12 Å", "Bader_charge_in_r²SCAN_e": 1.86, "against": "the line of Sc_Ga(0) in the same crystal", "shift_eV": {"r²SCAN": -1.05, "HSE06": -1.08, "PBEsol": -1.03}, "agreement_between_methods": "The three methods agree on the sign. They span 0.05 eV, or 5% of their mean size.", "parts_in_r²SCAN_eV": {"initial_state": -1.05, "screening": 0.0}, "alignment_and_images_included_in_r²SCAN_eV": -0.74, "reference_sites_in_r²SCAN": [{"neighbours": "4 N at 2.06 to 2.07 Å", "Bader_charge_e": 1.87}]}, {"line": "Li 1s", "atom": "Li2", "which": "the defect's own Li", "neighbours_in_r²SCAN": "4 N at 2.01 to 2.05 Å", "Bader_charge_in_r²SCAN_e": 0.83, "against": "the line of Li_Ga(-2) in the same crystal", "shift_eV": {"r²SCAN": 0.07, "HSE06": 0.07, "PBEsol": 0.07}, "agreement_between_methods": "The three methods agree that it's within 0.1 eV of zero. They span 0.00 eV.", "parts_in_r²SCAN_eV": {"initial_state": 0.09, "screening": -0.02}, "alignment_and_images_included_in_r²SCAN_eV": 0.02, "reference_sites_in_r²SCAN": [{"neighbours": "4 N at 2.03 to 2.04 Å", "Bader_charge_e": 0.83}]}, {"line": "N 1s", "atom": "N3", "which": "the N whose bonds the defect changes most, or one of several such, which is on or near a site of its own, 2.0 Å from the nearest part of the defect", "neighbours_in_r²SCAN": "2 Ga at 1.87 Å, 1 Sc at 1.98 Å and 1 Li at 2.04 Å", "Bader_charge_in_r²SCAN_e": -1.69, "against": "the line of N in the perfect crystal", "shift_eV": {"r²SCAN": -2.16, "HSE06": -2.22, "PBEsol": -2.11}, "agreement_between_methods": "The three methods agree on the sign. They span 0.11 eV, or 5% of their mean size.", "parts_in_r²SCAN_eV": {"initial_state": -2.22, "screening": 0.06}, "alignment_and_images_included_in_r²SCAN_eV": -0.73, "reference_sites_in_r²SCAN": [{"neighbours": "4 Ga at 1.95 Å", "Bader_charge_e": -1.61}]}], "structure_in_r²SCAN": {"shape": "One Sc lies on a 4-fold site of Ga, with 4 N at 1.98 to 2.12 Å. One Li lies on a 4-fold site of Ga, with 4 N at 2.01 to 2.05 Å. Those two atoms are 3.10 Å apart.", "largest_force_eV_per_Å": 0.02, "triplet_above_the_closed_shell_at_this_structure_and_k_point_eV": 3.0, "nearest_and_most_shifted_atoms": {"columns": "atom, x, y and z (Å from the defect's middle), Bader charge (e), and initial-state shift (eV; Ga 2p, Li 1s, N 1s and Sc 2p) from its own site in the perfect crystal, or for one of the defect's own atoms from its reference", "rows": ["Sc1 0.800 -0.461 1.244 +1.86 -1.05", "Li2 -0.800 0.462 -1.244 +0.83 +0.09", "N3 -0.869 0.500 0.793 -1.69 -2.22", "N4 -0.768 2.370 -1.888 -1.65 -1.82", "N5 -2.439 -0.516 -1.891 -1.65 -1.82", "N6 0.905 -0.518 -1.833 -1.66 -1.63", "N7 0.817 -2.461 0.684 -1.68 -1.22", "N8 2.542 0.521 0.684 -1.68 -1.23", "N9 0.823 -0.477 3.368 -1.67 -1.04", "Ga10 -0.765 2.278 -3.770 +1.60 -0.91", "Ga11 -2.357 -0.470 -3.773 +1.60 -0.91", "Ga12 0.815 -0.467 -3.739 +1.60 -0.82", "Ga13 0.825 -2.323 -1.258 +1.60 -0.94", "Ga14 2.430 0.447 -1.257 +1.60 -0.94", "Ga15 -2.332 3.182 -1.234 +1.61 -0.92", "Ga16 -3.926 0.430 -1.235 +1.61 -0.91"]}, "references": {"Li_Ga(-2)": "One Li lies on a 4-fold site of Ga, with 4 N at 2.03 to 2.04 Å.", "Sc_Ga(0)": "One Sc lies on a 4-fold site of Ga, with 4 N at 2.06 to 2.07 Å."}, "primitive_cell_Å": ["3.1839 0.0000 0.0000", "-1.5920 2.7574 0.0000", "0.0000 0.0000 5.1846"], "supercell_matrix": [[3, -1, 1], [-2, -3, 2], [1, -2, -2]], "nearest_image_Å": 12.6}, "run_times": ["r²SCAN relaxation in VASP, with core levels and a triplet's single point, 3 runs (156 atoms): 599 to 2,012 s each on 16 vCPUs (AMD EPYC, Intel Xeon).", "r²SCAN relaxation of the perfect cell in VASP, with core levels (156 atoms): 701 s on 16 vCPUs (AMD EPYC).", "r²SCAN single point in VASP, and its Bader charges in critic2, 4 runs (156 atoms): 440 to 605 s each on 16 vCPUs (AMD EPYC, Intel Xeon).", "r²SCAN single points without a core hole and with each, in VASP, from a semilocal warm-up, 4 runs (156 atoms): 970 to 3,473 s each on 16 vCPUs (AMD EPYC, Intel Xeon).", "HSE06 single point without a core hole, in VASP, from a semilocal warm-up, 4 runs (156 atoms): 2,561 to 3,052 s each on 16 vCPUs (AMD EPYC).", "HSE06 single point with a core hole, in VASP, from a semilocal warm-up, 6 runs (156 atoms): 1,786 to 3,535 s each on 16 vCPUs (AMD EPYC, Intel Xeon).", "PBEsol single points without a core hole and with each, in VASP, from a semilocal warm-up, 4 runs (156 atoms): 486 to 1,414 s each on 16 vCPUs (AMD EPYC).", "PBEsol single point without a core hole, in VASP, from a semilocal warm-up (156 atoms): 181 s on 16 vCPUs (Intel Xeon)."]}